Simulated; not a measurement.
{"formula": "NiAuZn", "space_group": "Cm", "property": "electric field gradients and quadrupole couplings", "method": {"name": "r²SCAN", "program": "our DFT code", "known_error": "These runs use's own PAW data, which differ from the ground state's."}, "notes": ["The gradients are for atoms at rest. Vzz is the tensor's principal value of largest size. A coupling is the size of eQVzz/h, for the isotope's tabulated quadrupole moment Q (Stone, IAEA, INDC(NDS)-0833, 2021). A site's number counts its element's sites in the structure's order.", "Spin–orbit coupling is left out, which can move the gradients at and beside Au. In our tests it moved some heavy elements' by next to nothing, and Bi's in Bi₂Se₃ by over half."], "caution": "Some of these results are doubtful; see the notes after them.", "values": {"sites": {"Ni1": {"Vzz_1e21_V_per_m2": 3.0, "asymmetry": 0.61, "isotope": "61Ni", "quadrupole_coupling_size_MHz": 11.8, "highest_NQR_line_MHz": 6.23}, "Ni2": {"Vzz_1e21_V_per_m2": 1.2, "asymmetry": 0.46, "isotope": "61Ni", "quadrupole_coupling_size_MHz": 4.71, "highest_NQR_line_MHz": 2.44}, "Au1": {"Vzz_1e21_V_per_m2": 9.6, "asymmetry": 0.94, "Vzz_axis": "along b", "isotope": "197Au", "quadrupole_coupling_size_MHz": 127, "highest_NQR_line_MHz": 72.2}, "Au2": {"Vzz_1e21_V_per_m2": 10.1, "asymmetry": 0.21, "Vzz_axis": "at 26° to its shortest bond (to Zn)", "isotope": "197Au", "quadrupole_coupling_size_MHz": 134, "highest_NQR_line_MHz": 67.6}, "Zn1": {"Vzz_1e21_V_per_m2": -2.18, "asymmetry": 0.81, "isotope": "67Zn", "quadrupole_coupling_size_MHz": 6.44, "highest_NQR_line_MHz": 1.76}, "Zn2": {"Vzz_1e21_V_per_m2": -1.37, "asymmetry": 0.75, "isotope": "67Zn", "quadrupole_coupling_size_MHz": 4.05, "highest_NQR_line_MHz": 1.12}}}, "structure": {"cell": {"a": 8.371, "b": 3.793, "c": 5.416, "beta": 106.01}, "sites": [["Ni", "2a", 0, 0, 0], ["Ni", "2a", 0.3466, 0, 0.6953], ["Au", "2a", 0.0132, 0, 0.527], ["Au", "2a", 0.6775, 0, 0.3105], ["Zn", "2a", 0.3471, 0, 0.1542], ["Zn", "2a", 0.6809, 0, 0.8286]], "relaxed_in": "r²SCAN", "starting_structure": "a calculated one from the Alexandria database"}, "ground_state": {"method": "r²SCAN", "program": "our DFT code", "energy_above_hull_meV_per_atom": 50, "magnetic_order": "none"}, "notes_on_the_results": {"notes": ["By Löwdin's projections in our DFT code, Au1's d orbitals hold 9.74 electrons, and dxy + dx²−y² − (dxz + dyz)/2 − dz² is −0.01, with z along the axis of Vzz; Au2's d orbitals hold 9.74 electrons, and dxy + dx²−y² − (dxz + dyz)/2 − dz² is 0.00, with z along the axis of Vzz. These counts move charge from anions to cations, so they compare only between sites with like neighbours, and to about 0.03 electron. A positive imbalance makes Vzz more positive, but uneven p orbitals, which aren't counted, often outweigh it.", "The gradient at Au1 and Au2 is less sure than the known error says. Those of linear gold(I) were 11 to 38% too small, and those of square-planar gold(III) up to 1.9 mm/s off, most of all where the measured one is near zero.", "The gradient at Ni1 and Ni2 is less sure than the known error says. In our repeats of gradients over 0.3 × 10²¹ V/m² that passed our other checks, our DFT code's and VASP's sizes differed by over a quarter at 17 of 48 sites of Ni, against 4% of the sites of most other elements.", "At Ni1, Ni2, Zn1 and Zn2, a coarser mesh of k-points may change the gradient by up to a quarter, or by 0.04 × 10²¹ V/m² where it is small.", "Where the asymmetry is near 1, Vzz's sign and axis say little."]}, "run_times": {"this_property": ["Our DFT code, r²SCAN single point with electric field gradients (6 atoms, 4,992 k-points): 27 s on 16 vCPUs (AMD EPYC).", "Our DFT code, r²SCAN single point with electric field gradients on a coarser k-mesh as a check (6 atoms, 2,304 k-points): 3.1 min on 4 vCPUs (Intel Xeon).", "Our DFT code, r²SCAN single point (6 atoms, 1,323 k-points): 15 s on 16 vCPUs (AMD EPYC).", "Together these used 24 vCPU-minutes."]}}